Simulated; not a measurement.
{"series": "The cleavage of fcc Co", "what_changes": "the plane", "about": "These values are gathered from the members' own records, and the series may have further members that aren't given here. A pair of members is compared in the methods that have both. The methods disagree on it if two put it in opposite orders, each by more than any stated margin, and it's otherwise too close to tell if one is within that margin. Signs are counted likewise. A percentage is null where the mean size is within the margin. Agreement between methods doesn't show that they're right.", "quantities": [{"quantity": "the lowest relaxed work of separation, in J/m²", "methods_and_checks": ["The work of separation is the energy to part the crystal at a cut, per unit area, and so is the sum of the two new faces' energies. The rigid one moves the two sides apart with no atom relaxed, and the traction is its slope with the opening. PBEsol relaxed a member in VASP 6.6.1 (a patched build), and any other functional is a single point on its structures, strained to its own lattice but for HSE06 and r²SCAN+rVV10. The main method missed its check against published measurements, most of them taken from abstracts or at second hand: Griffith's toughness was off by 64% (1.3 MPa√m) at the median of 12 measured planes of metallic crystals, and too low in 9, as plastic flow adds to the real one, and the order was right in 60% of the pairs whose measurements differ by over 30%. The plane of lowest toughness was one that is seen to cleave most readily in 36 of 47 crystals."], "members": [{"member": "(1 1 1)", "PBEsol": 4.92, "r2SCAN": 4.85, "RPBE": 3.7, "r2SCAN+rVV10": 5.52}, {"member": "(1 0 0)", "PBEsol": 5.92, "r2SCAN": 4.94, "RPBE": 4.44, "r2SCAN+rVV10": 5.62}], "agreement": {"margin": 0.03, "all methods": {"on_each_member's_sign": {"agree": 2, "disagree": 0}, "on_each_pair's_order": {"agree": 1, "disagree": 0}}, "r2SCAN against PBEsol": {"on_each_member's_sign": {"agree": 2, "disagree": 0}, "on_each_pair's_order": {"agree": 1, "disagree": 0}, "mean_difference": -0.525, "mean_absolute_difference_as_percent_of_the_mean_size": 9.7, "mean_absolute_difference_in_changes_between_members_as_percent_of_their_mean_size": 91.0}, "RPBE against PBEsol": {"on_each_member's_sign": {"agree": 2, "disagree": 0}, "on_each_pair's_order": {"agree": 1, "disagree": 0}, "mean_difference": -1.35, "mean_absolute_difference_as_percent_of_the_mean_size": 24.9, "mean_absolute_difference_in_changes_between_members_as_percent_of_their_mean_size": 26.0}, "r2SCAN+rVV10 against PBEsol": {"on_each_member's_sign": {"agree": 2, "disagree": 0}, "on_each_pair's_order": {"agree": 1, "disagree": 0}, "mean_difference": 0.15, "mean_absolute_difference_as_percent_of_the_mean_size": 8.3, "mean_absolute_difference_in_changes_between_members_as_percent_of_their_mean_size": 90.0}}}, {"quantity": "the rigid work of separation, in J/m²", "methods_and_checks": ["The work of separation is the energy to part the crystal at a cut, per unit area, and so is the sum of the two new faces' energies. The rigid one moves the two sides apart with no atom relaxed, and the traction is its slope with the opening. PBEsol relaxed a member in VASP 6.6.1 (a patched build), and any other functional is a single point on its structures, strained to its own lattice but for HSE06 and r²SCAN+rVV10. The main method missed its check against published measurements, most of them taken from abstracts or at second hand: Griffith's toughness was off by 64% (1.3 MPa√m) at the median of 12 measured planes of metallic crystals, and too low in 9, as plastic flow adds to the real one, and the order was right in 60% of the pairs whose measurements differ by over 30%. The plane of lowest toughness was one that is seen to cleave most readily in 36 of 47 crystals."], "members": [{"member": "(1 1 1)", "PBEsol": 5.02, "r2SCAN": 4.96, "RPBE": 3.8, "r2SCAN+rVV10": 5.64}, {"member": "(1 0 0)", "PBEsol": 5.99, "r2SCAN": 4.98, "RPBE": 4.5, "r2SCAN+rVV10": 5.67}], "agreement": {"margin": 0.03, "all methods": {"on_each_member's_sign": {"agree": 2, "disagree": 0}, "on_each_pair's_order": {"agree": 0, "disagree": 0, "too_close_to_tell": 1}}, "r2SCAN against PBEsol": {"on_each_member's_sign": {"agree": 2, "disagree": 0}, "on_each_pair's_order": {"agree": 0, "disagree": 0, "too_close_to_tell": 1}, "mean_difference": -0.535, "mean_absolute_difference_as_percent_of_the_mean_size": 9.7, "mean_absolute_difference_in_changes_between_members_as_percent_of_their_mean_size": 97.9}, "RPBE against PBEsol": {"on_each_member's_sign": {"agree": 2, "disagree": 0}, "on_each_pair's_order": {"agree": 1, "disagree": 0}, "mean_difference": -1.35, "mean_absolute_difference_as_percent_of_the_mean_size": 24.6, "mean_absolute_difference_in_changes_between_members_as_percent_of_their_mean_size": 27.8}, "r2SCAN+rVV10 against PBEsol": {"on_each_member's_sign": {"agree": 2, "disagree": 0}, "on_each_pair's_order": {"agree": 0, "disagree": 0, "too_close_to_tell": 1}, "mean_difference": 0.15, "mean_absolute_difference_as_percent_of_the_mean_size": 8.5, "mean_absolute_difference_in_changes_between_members_as_percent_of_their_mean_size": 96.9}}}, {"quantity": "the peak of the rigid traction, in GPa", "methods_and_checks": ["The work of separation is the energy to part the crystal at a cut, per unit area, and so is the sum of the two new faces' energies. The rigid one moves the two sides apart with no atom relaxed, and the traction is its slope with the opening. PBEsol relaxed a member in VASP 6.6.1 (a patched build), and any other functional is a single point on its structures, strained to its own lattice but for HSE06 and r²SCAN+rVV10. The main method missed its check against published measurements, most of them taken from abstracts or at second hand: Griffith's toughness was off by 64% (1.3 MPa√m) at the median of 12 measured planes of metallic crystals, and too low in 9, as plastic flow adds to the real one, and the order was right in 60% of the pairs whose measurements differ by over 30%. The plane of lowest toughness was one that is seen to cleave most readily in 36 of 47 crystals."], "members": [{"member": "(1 1 1)", "PBEsol": 35.9, "r2SCAN": 38.5, "RPBE": 28.6, "r2SCAN+rVV10": 40.4}, {"member": "(1 0 0)", "PBEsol": 39.0, "r2SCAN": 34.4, "RPBE": 30.6, "r2SCAN+rVV10": 36.4}], "agreement": {"margin": 0.3, "all methods": {"on_each_member's_sign": {"agree": 2, "disagree": 0}, "on_each_pair's_order": {"agree": 0, "disagree": 1}}, "r2SCAN against PBEsol": {"on_each_member's_sign": {"agree": 2, "disagree": 0}, "on_each_pair's_order": {"agree": 0, "disagree": 1}, "mean_difference": -1.0, "mean_absolute_difference_as_percent_of_the_mean_size": 9.6, "mean_absolute_difference_in_changes_between_members_as_percent_of_their_mean_size": 232.3}, "RPBE against PBEsol": {"on_each_member's_sign": {"agree": 2, "disagree": 0}, "on_each_pair's_order": {"agree": 1, "disagree": 0}, "mean_difference": -7.85, "mean_absolute_difference_as_percent_of_the_mean_size": 21.0, "mean_absolute_difference_in_changes_between_members_as_percent_of_their_mean_size": 35.5}, "r2SCAN+rVV10 against PBEsol": {"on_each_member's_sign": {"agree": 2, "disagree": 0}, "on_each_pair's_order": {"agree": 0, "disagree": 1}, "mean_difference": 0.95, "mean_absolute_difference_as_percent_of_the_mean_size": 9.5, "mean_absolute_difference_in_changes_between_members_as_percent_of_their_mean_size": 229.0}}}, {"quantity": "Griffith's toughness at its least, in MPa√m", "methods_and_checks": ["The work of separation is the energy to part the crystal at a cut, per unit area, and so is the sum of the two new faces' energies. The rigid one moves the two sides apart with no atom relaxed, and the traction is its slope with the opening. PBEsol relaxed a member in VASP 6.6.1 (a patched build), and any other functional is a single point on its structures, strained to its own lattice but for HSE06 and r²SCAN+rVV10. The main method missed its check against published measurements, most of them taken from abstracts or at second hand: Griffith's toughness was off by 64% (1.3 MPa√m) at the median of 12 measured planes of metallic crystals, and too low in 9, as plastic flow adds to the real one, and the order was right in 60% of the pairs whose measurements differ by over 30%. The plane of lowest toughness was one that is seen to cleave most readily in 36 of 47 crystals."], "members": [{"member": "(1 1 1)", "PBEsol": 1.31}, {"member": "(1 0 0)", "PBEsol": 1.36}]}]}